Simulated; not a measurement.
{"formula": "YSbS3", "space_group": "P2_1/m", "property": "spin–orbit splittings at the band edges", "method": {"name": "r²SCAN with spin–orbit coupling", "program": "dft", "known_error": "In our tests on 11 semiconductors with no atom heavier than tellurium, r²SCAN's split-off energies were typically 5% under the measured ones (in Carrier and Wei, arXiv:cond-mat/0403409), while its gaps are usually too narrow, and its spin splittings have had only one test against measurement (Sakano et al., arXiv:1205.3005)."}, "notes": ["The bands, and so the gap, were made self-consistent with spin–orbit coupling, with no atom moved.", "The crystal has an inversion, which with time reversal keeps every level twofold, so no band's spins are split.", "Coordinates of k are in the reciprocal axes of the conventional cell.", "The remaining notes are on the crystal's structure and ground state.", "Without spin–orbit coupling, a narrow gap in r²SCAN+rVV10 of a compound of Sb, Te, Hg or Tl can be too wide as well as too narrow."], "caution": "The crystal's structure or ground state is in some doubt; see the notes after the results.", "structure": {"cell": {"a": 7.529, "b": 3.992, "c": 7.664, "beta": 94.54}, "sites": [["Y", "2e", 0.0853, 0.25, 0.241], ["Sb", "2e", 0.4096, 0.25, 0.8234], ["S", "2e", 0.1298, 0.25, 0.6258], ["S", "2e", 0.462, 0.25, 0.3345], ["S", "2e", 0.8115, 0.25, 0.9727]], "relaxed_in": "r²SCAN+rVV10", "starting_structure": "a calculated one from the Alexandria database"}, "values": {"r²SCAN_gap_without_the_coupling_eV": 1.01, "r²SCAN_gap_with_the_coupling_eV": 0.99, "valence_top_at": "zone-boundary point k = (0.5, 0, 0)", "conduction_bottom_at": "zone-boundary point k = (0, 0, 0.5)", "valence_spin_splitting_meV": 0, "valence_spin_splitting_coefficient_α_eV_Å": 0, "conduction_spin_splitting_meV": 0, "conduction_spin_splitting_coefficient_α_eV_Å": 0}, "ground_state": {"method": "r²SCAN+rVV10", "program": "dft", "energy_above_hull_meV_per_atom": 32, "magnetic_order": "none"}, "notes_on_the_results": {"notes": ["Without the coupling, neither edge is a threefold level that lies clear of the other bands, so no split-off energy is given.", "The remaining notes are on the crystal's structure and ground state.", "The crystal's relaxation moved far from the starting structure.", "The crystal's strongest bonds, judged by their lengths, formed layers before its relaxation, and now form a three-dimensional network."]}, "run_times": {"this_property": ["r²SCAN single point, 2 runs (10 atoms): 9 s (40 k-points) and 15 s (168 k-points) on 4 vCPUs (AMD EPYC).", "r²SCAN single point with band energies (10 atoms, 40 k-points, bands at 93 k-points): 6 s on 16 vCPUs (AMD EPYC).", "r²SCAN single point with band energies (10 atoms, 40 k-points, bands at 11 k-points): 7 s on 4 vCPUs (AMD EPYC).", "r²SCAN+SOC single point with band energies (10 atoms, 40 k-points, with a search for the band edges over many further k-points): 14 s on 16 vCPUs (AMD EPYC).", "Together these used 7.4 vCPU-minutes."]}}